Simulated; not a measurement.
{"formula": "Ni13In9", "space_group": "C2/m", "property": "vacancy", "of": {"defect": "Ni vacancy", "site": ["Ni", "8j", 0.1946, 0.2579, 0.1595], "charge": 0}, "method": {"name": "r²SCAN supercell, relaxed in a fixed cell", "program": "dft", "known_error": "In 25 pure metals the vacancy's energy was 0.3 eV from the measured one on average and up to 1.1 eV off; no alloy or metallic compound was checked, and of magnetic compounds only two oxides, whose O vacancies were 0.3 and 0.9 eV too high."}, "notes": ["It is in a supercell of 88 atoms that repeats every 10.4 Å.", "An element's sites are numbered in the order in which the structure lists them."], "values": {"formation_energy_with_its_atom_put_in_its_element_eV": -0.09, "the_same_with_no_atom_moved_eV": 0.19, "element_as": "ferromagnetic fcc Ni (space group Fm-3m)", "change_of_net_moment_muB": 0.0}, "structure": {"cell": {"a": 10.401, "b": 8.354, "c": 8.999, "beta": 125.36}, "sites": [["Ni", "2a", 0, 0, 0], ["Ni", "4f", 0.25, 0.25, 0.5], ["Ni", "4h", 0, 0.264, 0.5], ["Ni", "4i", 0.2601, 0, 0.0199], ["Ni", "4i", 0.4528, 0, 0.6764], ["Ni", "8j", 0.1946, 0.2579, 0.1595], ["In", "2b", 0, 0.5, 0], ["In", "4i", 0.1753, 0, 0.6177], ["In", "4i", 0.2903, 0, 0.3342], ["In", "8j", 0.0414, 0.2115, 0.8097]], "relaxed_in": "r²SCAN", "starting_structure": "a calculated one from the Materials Project"}, "ground_state": {"method": "r²SCAN", "program": "dft", "energy_above_hull_meV_per_atom": 56, "magnetic_order": "none"}, "notes_on_the_results": {"notes": ["Of the sites that DFT relaxed, the cheapest is Ni6. Since its energy is below zero, the perfect crystal would give up some Ni to the element.", "Relaxing moves the nearest atoms: 6 In by 0.04 to 0.28 Å inwards; 5 Ni by 0.07 Å outwards on average.", "A learned potential (PET-OMat) gave DFT its first guesses, and found no other low minimum by pushing the atoms around this vacancy. Also relaxed: Ni5, 0.05 eV higher (its largest move is In's 0.27 Å); Ni4, 0.76 eV higher (its largest move is Ni's 0.16 Å); Ni3, 0.85 eV higher (its largest move is In's 0.16 Å); Ni2, 0.94 eV higher. Part of that comparison is only on the relaxation's coarser k-points. A further site was relaxed only with that potential, which puts Ni1 higher, though it can misrank them."]}, "run_times": {"this_property": ["The learned potential PET-OMat, relaxations of a supercell with a vacancy (87 atoms, 6 defect positions): 32 s on 16 vCPUs (AMD EPYC).", "r²SCAN relaxation in a fixed cell, 6 runs (18 k-points): from 1.9 min (87 atoms, 3 steps) to 4.6 min (87 atoms, 4 steps) on 16 vCPUs (Intel Xeon), summing to 18 min.", "r²SCAN single point, 18 runs: from 86 s (22 atoms, 576 k-points) to 15 min (87 atoms, 144 k-points) on 16 vCPUs (Intel Xeon), summing to 97 min.", "r²SCAN single point (22 atoms, 72 k-points): 1.7 min on 4 vCPUs (Intel Xeon).", "Together these used 31 vCPU-hours.", "Its runs, timed or not, include those on the perfect crystal, but not any shared ones behind its element's energy."]}}